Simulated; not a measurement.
{"formula": "Pd8In2S", "space_group": "Immm", "property": "electric field gradients and quadrupole couplings", "method": {"name": "r²SCAN", "program": "dft", "known_error": "In our tests on 74 crystals, 83 quadrupole couplings of various elements lay typically 10% from the measured ones, and within 25% four times in five, though small ones can be far off."}, "notes": ["The gradients are for atoms at rest. Vzz is the tensor's principal value of largest size. A coupling is the size of eQVzz/h, for the isotope's tabulated quadrupole moment Q (Stone, IAEA, INDC(NDS)-0833, 2021). A site's number counts its element's sites in the structure's order.", "Spin–orbit coupling is left out, which can move the gradients at and beside In. In our tests it moved some heavy elements' by next to nothing, and Bi's in Bi₂Se₃ by over half."], "caution": "Some of these results are doubtful; see the notes after them.", "values": {"sites": {"Pd1": {"Vzz_1e21_V_per_m2": null}, "Pd2": {"Vzz_1e21_V_per_m2": null}, "Pd3": {"Vzz_1e21_V_per_m2": null}, "In": {"Vzz_1e21_V_per_m2": -5.13, "asymmetry": 0.01, "Vzz_axis": "along a", "isotope": "115In", "quadrupole_coupling_size_MHz": 95.8, "highest_NQR_line_MHz": 16.0}, "S": {"Vzz_1e21_V_per_m2": -1.92, "asymmetry": 0.71, "isotope": "33S", "quadrupole_coupling_size_MHz": 3.22, "highest_NQR_line_MHz": 1.74}}}, "structure": {"cell": {"a": 4.571, "b": 5.681, "c": 13.551}, "sites": [["Pd", "4g", 0, 0.2469, 0], ["Pd", "4i", 0, 0, 0.1909], ["Pd", "8l", 0, 0.2435, 0.3695], ["In", "4j", 0.5, 0, 0.3155], ["S", "2b", 0, 0.5, 0.5]], "relaxed_in": "r²SCAN", "starting_structure": "a calculated one from the Alexandria database"}, "ground_state": {"method": "r²SCAN", "program": "dft", "energy_above_hull_meV_per_atom": 49, "magnetic_order": "none"}, "notes_on_the_results": {"notes": ["In 10²¹ V/m², Vzz comes out as −0.83 (asymmetry 0.41) at Pd1, +2.47 (asymmetry 0.19) at Pd2 and +1.57 (asymmetry 0.14) at Pd3. That isn't given as a value, since it's what is left of large parts that cancel, on which our codes have disagreed.", "By Löwdin's projections, In's p orbital along the axis of Vzz holds 0.74 electrons, and the two across it 0.68 each on average. These counts move charge from anions to cations, so they compare only between sites with like neighbours, and to about 0.03 electron. In our tests an imbalance of under 0.2 electron followed the gradient poorly.", "At S, a coarser mesh of k-points may change the gradient by up to a quarter, or by 0.04 × 10²¹ V/m² where it is small.", "The remaining notes are on the crystal's structure and ground state.", "Another structure of this formula, one built by analogy with a form of Pd₈In₂Se, in space group P4/mmm, lies 44 meV per atom below the crystal."]}, "run_times": {"this_property": ["r²SCAN single point with electric field gradients (11 atoms, 1,125 k-points): 13 s on 16 vCPUs (AMD EPYC).", "r²SCAN single point with electric field gradients (11 atoms, 540 k-points): 40 s on 4 vCPUs (Intel Xeon).", "r²SCAN single point (11 atoms, 540 k-points): 61 s on 4 vCPUs (Intel Xeon).", "Together these used 10 vCPU-minutes."]}}